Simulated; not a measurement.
{"material": "amorphous Si₇₀P₃₀ oxide", "family": "silicate glasses and oxynitrides", "design": {"base": "Si", "second": "P", "second_percent": 30, "third": null, "third_percent": 0, "fourth": null, "fourth_percent": 0, "nitrogen": 0}, "nominal_atomic_percent": {"O": 68.25, "P": 9.52, "Si": 22.22}, "method": "One cell of this glass, which learned potentials quenched from the melt and DFT then relaxed. One cell's values scatter about the glass's. Springs kept the hot anions from pairing. So fast a quench leaves more disorder than a real glass has, and the composition may really crystallise or unmix. VASP then calculated the cells in r²SCAN+rVV10 at one k-point, without spin. A cell counts as relaxed if no force is over 0.15 eV/Å. A learned potential proposes how the ions follow a strain or a field, and directions in which it slides are pinned. That can leave one cell's modulus a fifth too high. The moduli are Voigt's averages, an upper bound. Neighbours are counted within 1.32 times the cation's usual distance to its three nearest anions, and their means are over the cations. The mean bond length averages each kind of bond's median. The formation energy is from the elements' crystals and molecules, whose runs had their own cutoff and k-meshes, with no correction. The electrons' responses are plain r²SCAN's. The spectrum is of independent electrons on a finer mesh, with the empty bands raised by HSE06's shift. Tauc's line is fitted where α is 30,000 to 200,000 per cm, and no gap is given where it ends well below the cells' lowest transitions. The index is at 633 nm, from ε∞ in a finite field, with that spectrum's dispersion.", "check_against_measurements": {"summary": "Against measurements on dense films and bulk glasses of oxides and oxynitrides, this method's mean error, and its root-mean-square error in a change, were: density 1% low and 5% (45 cases); Young's modulus 18% low and 21% (29 cases); index 1% high and 3% (34 cases); dielectric constant κ 3% low and 37% (76 cases); Tauc gap 13% low and 23% (31 cases, and 1 with no value). Over amorphous materials of all sorts, they were 1% high and 2% for 50 bond lengths, and 1% high and 13% for 53 coordination numbers. No formation energy or thermal conductivity was compared.", "properties": {"density": {"bar": "met", "least_change_taken_as_resolved": "12%"}, "Young's modulus": {"bar": "missed, with an error in a change of 21% (23% among films), against a bar of 11% and 64% for predicting no change", "least_change_taken_as_resolved": "26%"}, "refractive index": {"bar": "missed, with an error in a change of 4.1% among films, against a bar of 3.5% and 19% for predicting no change", "least_change_taken_as_resolved": "7%"}, "dielectric constant κ": {"bar": "missed, with an error in a change of 37% (45% among films), against a bar of 15% and 90% for predicting no change", "least_change_taken_as_resolved": "45%"}, "Tauc gap": {"bar": "missed, with an error in a change of 23%, against a bar of 9% and 39% for predicting no change", "least_change_taken_as_resolved": "26%"}, "mean bond length": {"bar": "missed, with an error in a change of 2.7% among films, against a bar of 2% and 22% for predicting no change", "least_change_taken_as_resolved": "4%"}, "mean coordination number": {"bar": "missed, with an error in a change of 13% (15% among films), against a bar of 10% and 69% for predicting no change", "least_change_taken_as_resolved": "17%"}}}, "atoms_in_the_cell": {"O": 71, "P": 10, "Si": 23}, "density_g_per_cm3": 2.425, "mean_coordination": 4.061, "mean_bond_length_angstrom": 1.602, "formation_energy_ev_per_atom": -2.702, "failures": ["It gave no elastic constants. They came out unstable, which this method's noise can cause."], "structure_from_the_learned_potential": {"cubic_cell_side_angstrom": 11.282, "positions_angstrom": {"O": [[2.655, 0.696, 10.399], [9.967, 1.156, 4.676], [1.53, 9.724, 10.27], [3.284, 7.166, 4.595], [5.16, 0.826, 9.97], [2.183, 7.165, 9.168], [9.014, 7.641, 10.119], [3.691, 2.737, 9.012], [9.287, 7.31, 7.644], [6.271, 11.06, 7.191], [11.131, 8.272, 9.107], [7.482, 1.235, 5.403], [6.99, 1.265, 0.474], [11.032, 10.621, 6.529], [6.682, 9.154, 9.469], [0.862, 5.31, 4.249], [9.597, 4.437, 7.785], [1.662, 9.057, 3.628], [5.375, 6.223, 3.485], [1.612, 10.666, 1.428], [4.737, 9.017, 7.91], [2.765, 5.652, 11.09], [7.522, 5.462, 6.417], [9.866, 5.146, 3.077], [8.844, 0.384, 7.538], [0.415, 5.326, 1.246], [8.394, 2.476, 3.154], [10.656, 1.877, 7.008], [10.602, 5.886, 9.385], [6.236, 7.077, 8.108], [9.243, 0.832, 1.413], [6.746, 7.851, 5.611], [7.287, 8.064, 0.602], [9.939, 5.836, 5.45], [2.597, 7.217, 2.043], [10.814, 7.36, 3.684], [2.819, 2.5, 3.18], [10.895, 3.048, 9.537], [3.607, 4.657, 4.451], [1.013, 7.44, 0.18], [4.905, 3.301, 2.759], [3.779, 0.17, 7.962], [8.981, 5.824, 0.71], [9.723, 3.466, 1.034], [4.951, 6.039, 6.027], [1.155, 0.297, 3.857], [4.433, 1.19, 1.246], [10.884, 0.342, 8.855], [4.289, 10.187, 5.653], [9.039, 1.399, 10.318], [1.375, 4.754, 9.267], [8.248, 9.968, 5.768], [8.205, 10.44, 11.133], [9.765, 8.166, 1.366], [1.839, 1.745, 7.463], [4.635, 0.574, 3.727], [10.675, 9.924, 2.9], [0.604, 3.991, 7.15], [6.389, 9.944, 4.017], [11.108, 2.251, 2.746], [5.314, 3.952, 10.519], [5.697, 3.862, 7.932], [8.485, 8.476, 3.628], [4.77, 7.714, 10.124], [4.105, 9.238, 3.135], [3.788, 5.235, 8.843], [5.718, 10.275, 0.486], [0.233, 0.86, 11.147], [0.921, 2.521, 5.201], [8.873, 3.488, 5.482], [2.79, 4.761, 2.025]], "P": [[5.523, 8.171, 8.961], [10.412, 0.341, 7.371], [2.528, 5.684, 9.573], [4.837, 3.878, 9.126], [9.963, 7.237, 8.933], [8.361, 0.649, 0.174], [4.412, 6.075, 4.573], [3.468, 3.955, 3.046], [10.797, 5.854, 4.16], [0.832, 2.527, 6.761]], "Si": [[6.424, 6.582, 6.557], [8.643, 2.121, 4.725], [10.672, 1.535, 9.948], [2.925, 8.128, 3.301], [1.514, 11.1, 11.131], [4.761, 10.481, 7.169], [7.472, 8.993, 4.755], [3.715, 1.15, 9.248], [9.926, 8.498, 2.933], [1.177, 8.167, 10.059], [5.487, 0.586, 0.211], [4.261, 1.752, 2.735], [7.674, 0.015, 6.457], [9.624, 2.295, 2.125], [4.827, 10.286, 4.128], [0.182, 1.525, 4.154], [1.805, 6.202, 1.04], [8.753, 7.375, 0.409], [0.972, 10.303, 2.896], [6.868, 9.381, 11.074], [10.147, 4.985, 1.46], [11.062, 4.427, 8.607], [8.991, 4.832, 6.368]]}}, "structure_relaxed_by_dft": {"cubic_cell_side_angstrom": 11.272, "positions_angstrom": {"O": [[2.537, 0.829, 10.262], [9.971, 1.117, 4.738], [1.569, 9.756, 10.289], [3.345, 7.161, 4.58], [5.02, 0.821, 9.846], [2.178, 7.179, 9.183], [8.975, 7.609, 10.11], [3.795, 2.759, 8.672], [9.353, 7.31, 7.65], [6.22, 11.075, 7.211], [11.108, 8.301, 9.193], [7.495, 1.257, 5.479], [6.892, 1.277, 0.393], [10.994, 10.568, 6.635], [6.676, 9.148, 9.415], [0.873, 5.249, 4.226], [9.621, 4.485, 7.806], [1.745, 9.063, 3.59], [5.391, 6.174, 3.437], [1.702, 10.735, 1.419], [4.732, 8.992, 7.847], [2.766, 5.653, 11.088], [7.566, 5.472, 6.37], [9.857, 5.155, 3.079], [8.807, 0.356, 7.62], [0.383, 5.334, 1.216], [8.39, 2.471, 3.22], [10.623, 1.834, 7.075], [10.632, 5.905, 9.425], [6.244, 7.085, 8.057], [9.128, 0.845, 1.441], [6.724, 7.832, 5.556], [7.237, 8.074, 0.584], [9.987, 5.851, 5.44], [2.653, 7.167, 2.05], [10.878, 7.336, 3.644], [2.794, 2.479, 3.164], [10.884, 3.068, 9.585], [3.608, 4.641, 4.4], [1.05, 7.465, 0.232], [4.857, 3.298, 2.662], [3.676, 0.122, 7.845], [8.925, 5.8, 0.716], [9.713, 3.441, 1.067], [4.983, 5.971, 5.98], [1.18, 0.272, 3.877], [4.327, 1.178, 1.154], [10.835, 0.336, 8.945], [4.341, 10.168, 5.567], [8.997, 1.442, 10.349], [1.408, 4.761, 9.249], [8.205, 9.954, 5.834], [8.153, 10.456, 11.115], [9.719, 8.135, 1.365], [1.763, 1.697, 7.653], [4.688, 0.572, 3.622], [10.742, 9.897, 2.821], [0.607, 3.936, 7.183], [6.464, 9.955, 3.964], [11.083, 2.212, 2.801], [5.022, 3.76, 10.615], [5.893, 4.083, 8.163], [8.573, 8.486, 3.687], [4.768, 7.716, 10.064], [4.19, 9.205, 3.07], [3.805, 5.262, 8.86], [5.642, 10.287, 0.39], [0.196, 0.88, 11.221], [0.972, 2.4, 5.308], [8.966, 3.484, 5.519], [2.707, 4.727, 2.012]], "P": [[5.524, 8.168, 8.903], [10.37, 0.302, 7.464], [2.542, 5.702, 9.579], [4.837, 3.891, 9.162], [9.976, 7.244, 8.964], [8.281, 0.674, 0.178], [4.437, 6.041, 4.531], [3.432, 3.935, 3.005], [10.82, 5.841, 4.139], [0.81, 2.463, 6.856]], "Si": [[6.437, 6.56, 6.521], [8.667, 2.116, 4.786], [10.635, 1.561, 10.014], [2.996, 8.117, 3.271], [1.523, 11.163, 11.108], [4.728, 10.457, 7.11], [7.501, 8.991, 4.76], [3.591, 1.202, 9.058], [9.972, 8.483, 2.914], [1.197, 8.196, 10.098], [5.382, 0.607, 0.091], [4.226, 1.739, 2.649], [7.646, 0.019, 6.518], [9.597, 2.281, 2.167], [4.894, 10.279, 4.049], [0.195, 1.481, 4.204], [1.812, 6.172, 1.064], [8.694, 7.354, 0.41], [1.041, 10.304, 2.859], [6.821, 9.388, 11.03], [10.11, 4.977, 1.457], [11.074, 4.44, 8.645], [9.041, 4.855, 6.371]]}}, "run_times": ["melt and quench on the learned potential PET-MAD-S 1.6 (with VASP's single points, to correct its pressure), 6 runs (101 to 104 atoms): 3,618 to 8,738 s each on 4 vCPUs (AMD EPYC, Intel Xeon).", "r²SCAN+rVV10 relaxation in VASP, 6 runs (101 to 104 atoms): 290 to 965 s each on 16 vCPUs (AMD EPYC, Intel Xeon).", "r²SCAN response to a field in VASP, 4 runs (101 to 104 atoms): 1,064 to 1,726 s each on 16 vCPUs (AMD EPYC, Intel Xeon).", "r²SCAN response to a field in VASP (again, by damped steps, as the Born charges had missed their sum rule), 2 runs (101 to 104 atoms): 2,290 to 2,429 s each on 16 vCPUs (AMD EPYC).", "r²SCAN+rVV10 force constants in VASP, 4 runs (101 to 104 atoms): 451 to 688 s each on 16 vCPUs (AMD EPYC).", "r²SCAN+rVV10 elastic constants in VASP, 5 runs (101 to 104 atoms): 725 to 1,408 s each on 16 vCPUs (AMD EPYC, Intel Xeon).", "HSE06 levels in VASP, 4 runs (101 to 104 atoms): 146 to 244 s each on 16 vCPUs (AMD EPYC, Intel Xeon).", "r²SCAN optical spectrum in VASP, 4 runs (101 to 104 atoms): 413 to 1,390 s each on 16 vCPUs (AMD EPYC).", "r²SCAN+rVV10 elastic constants in VASP, with no result: 1,233 s on 16 vCPUs (AMD EPYC)."]}